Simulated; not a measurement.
{"material": "amorphous Sb₃₅Ge₂₅Se₄₀", "family": "selector and phase-change alloys", "design": {"base": "Ge", "second": "Se", "second_percent": 40, "third": "Sb", "third_percent": 35, "fourth": null, "fourth_percent": 0}, "nominal_atomic_percent": {"Ge": 25.0, "Sb": 35.0, "Se": 40.0}, "method": "One cell of this glass, which learned potentials quenched from the melt and DFT then relaxed. One cell's values scatter about the glass's. The melts were cooled under a load, which was chosen to bring six trial glasses near their measured densities. So fast a quench leaves more disorder than a real glass has, and the composition may really crystallise or unmix. VASP then calculated the cells in r²SCAN+rVV10 at one k-point, without spin. A learned potential proposes how the ions follow a strain or a field, and directions in which it slides are pinned. That can leave one cell's modulus a fifth too high. The moduli are Voigt's averages, an upper bound. Neighbours are counted within 0.4 Å of the sum of their covalent radii but not across four-membered rings, and their means are over the atoms. The mean bond length averages each kind of bond's median. The formation energy is from the elements' crystals and molecules, with no correction. The electrons' responses are plain r²SCAN's. The spectrum is of independent electrons on a finer mesh, with the empty bands raised by HSE06's shift. Tauc's line is fitted where α is 100,000 to 400,000 per cm. The index is at 1550 nm, from that spectrum alone. The index leaves out the defects' absorption, below the Tauc gap or under 0.25 eV in r²SCAN. A nearly gapless cell's index can be a fifth from the others'.", "check_against_measurements": {"summary": "Against measurements on chalcogenide films and glasses, this method's mean error, and its root-mean-square error in a change, were: density 3% low and 4% (32 cases, and 1 with no value); Young's modulus 14% low and 20% (32 cases); index 7% high and 11% (18 cases); dielectric constant κ 4% high and 24% (8 cases, and 2 with no value); Tauc gap 22% low and 29% (27 cases). Over amorphous materials of all sorts, they were 1% high and 2% for 50 bond lengths, and 1% high and 13% for 53 coordination numbers. Between like materials the Tauc gap did no better than predicting no change. There were too few cases to judge dielectric constant κ. No formation energy or thermal conductivity was compared.", "properties": {"density": {"bar": "met", "least_change_taken_as_resolved": "10%"}, "Young's modulus": {"bar": "missed, with an error in a change of 20%, against a bar of 13% and 44% for predicting no change", "least_change_taken_as_resolved": "22%"}, "refractive index": {"bar": "missed, with an error in a change of 11%, against a bar of 3.5% and 22% for predicting no change", "least_change_taken_as_resolved": "13%"}, "mean bond length": {"bar": "missed, with an error in a change of 2.7% among films, against a bar of 2% and 22% for predicting no change", "least_change_taken_as_resolved": "4%"}, "mean coordination number": {"bar": "missed, with an error in a change of 13% (15% among films), against a bar of 10% and 69% for predicting no change", "least_change_taken_as_resolved": "17%"}}, "failed": {"Tauc gap, between like materials": "an error in a change of 29%, against a bar of 9% and 24% for predicting no change"}}, "atoms_in_the_cell": {"Ge": 26, "Sb": 36, "Se": 41}, "density_g_per_cm3": 5.189, "youngs_modulus_gpa": 26.059, "mean_coordination": 2.893, "mean_bond_length_angstrom": 2.604, "formation_energy_ev_per_atom": -0.065, "refractive_index": 4.004, "tauc_gap_ev": 0.87, "bulk_modulus_gpa": 20.018, "shear_modulus_gpa": 10.155, "electronic_dielectric_constant": 13.549, "hse06_gap_between_levels_at_gamma_ev": 0.951, "failures": [], "structure_from_the_learned_potential": {"cubic_cell_side_angstrom": 14.427, "positions_angstrom": {"Ge": [[1.944, 6.532, 8.523], [1.163, 5.545, 11.89], [7.888, 12.37, 7.942], [11.061, 0.228, 9.195], [4.17, 3.08, 11.326], [10.606, 11.193, 10.559], [3.448, 9.534, 1.228], [8.212, 2.5, 10.055], [10.457, 1.913, 10.851], [14.105, 10.142, 0.609], [3.274, 1.027, 3.483], [9.595, 12.178, 2.333], [9.127, 9.322, 9.809], [12.081, 13.604, 13.006], [2.245, 7.477, 0.852], [1.484, 9.32, 12.396], [6.762, 10.49, 1.73], [3.678, 3.905, 0.672], [8.467, 8.757, 2.144], [10.491, 5.551, 4.477], [6.784, 0.964, 6.127], [5.369, 12.654, 8.48], [7.493, 7.065, 3.57], [14.388, 11.125, 5.317], [10.627, 9.133, 3.25], [13.158, 13.32, 9.309]], "Sb": [[9.15, 4.063, 8.001], [2.424, 8.45, 6.678], [4.86, 9.455, 10.476], [12.426, 3.142, 13.494], [3.121, 10.499, 3.722], [7.142, 3.625, 5.89], [6.912, 2.096, 13.337], [6.396, 0.847, 8.79], [11.025, 6.767, 14.318], [5.454, 4.618, 13.156], [1.207, 4.2, 7.27], [5.819, 6.767, 7.805], [10.054, 6.023, 11.429], [2.874, 12.714, 11.475], [5.056, 3.36, 8.769], [4.058, 6.203, 5.577], [11.3, 9.735, 5.812], [9.025, 3.412, 3.694], [1.525, 2.981, 11.288], [0.769, 14.069, 7.681], [3.079, 7.181, 12.779], [4.869, 13.521, 0.78], [4.902, 3.006, 2.891], [1.305, 2.765, 14.282], [4.446, 14.142, 5.559], [0.046, 5.594, 4.952], [8.879, 13.684, 5.752], [5.344, 12.234, 3.33], [5.007, 9.558, 7.591], [10.35, 1.494, 7.001], [0.46, 3.439, 2.969], [6.687, 1.136, 1.678], [12.751, 0.032, 2.78], [12.064, 4.052, 10.715], [7.497, 5.067, 10.414], [13.824, 2.259, 8.483]], "Se": [[5.462, 12.029, 10.921], [2.073, 10.921, 14.201], [4.032, 6.269, 9.734], [1.871, 10.563, 10.359], [2.546, 0.053, 1.4], [13.596, 13.71, 0.4], [13.901, 13.982, 11.504], [10.171, 0.05, 2.46], [1.458, 11.439, 7.094], [13.731, 8.854, 5.411], [11.639, 6.851, 2.72], [0.261, 8.073, 1.909], [4.796, 0.948, 12.287], [13.644, 9.038, 12.772], [8.627, 11.253, 4.298], [10.354, 0.887, 13.053], [10.64, 7.554, 9.376], [7.626, 5.059, 2.268], [7.332, 8.658, 11.178], [8.023, 12.157, 0.546], [10.954, 11.495, 12.881], [12.168, 5.319, 6.174], [3.261, 2.577, 7.004], [2.663, 14.35, 9.484], [0.957, 11.91, 3.301], [8.711, 7.858, 14.371], [8.852, 6.983, 5.537], [12.469, 2.632, 2.465], [14.282, 5.127, 13.982], [12.246, 12.177, 5.481], [10.258, 4.287, 0.015], [3.178, 5.752, 2.137], [8.444, 10.029, 7.643], [9.256, 13.135, 9.902], [12.556, 11.004, 9.245], [0.172, 6.873, 10.104], [5.407, 7.986, 4.215], [12.782, 1.49, 6.171], [5.463, 9.51, 14.389], [1.169, 1.494, 4.537], [11.528, 10.868, 1.817]]}}, "structure_relaxed_by_dft": {"cubic_cell_side_angstrom": 14.491, "positions_angstrom": {"Ge": [[1.743, 6.487, 8.393], [1.16, 5.59, 11.894], [7.94, 12.529, 8.063], [11.168, 0.201, 9.284], [4.245, 3.224, 11.504], [10.652, 11.291, 10.648], [3.392, 9.586, 1.252], [8.234, 2.33, 10.003], [10.496, 1.912, 10.895], [14.025, 9.888, 0.643], [3.284, 0.895, 3.34], [9.695, 12.172, 2.405], [9.155, 9.411, 9.936], [12.176, 13.72, 13.11], [2.297, 7.449, 0.872], [1.488, 9.358, 12.528], [6.862, 10.486, 1.582], [3.678, 3.928, 0.685], [8.537, 8.747, 2.07], [10.523, 5.625, 4.559], [6.841, 0.986, 6.172], [5.403, 12.896, 8.596], [7.516, 7.167, 3.6], [14.453, 11.181, 5.435], [10.734, 9.071, 3.15], [13.327, 13.449, 9.379]], "Sb": [[9.057, 4.078, 8.059], [2.322, 8.476, 6.6], [4.893, 9.565, 10.487], [12.354, 3.185, 13.581], [3.219, 10.586, 3.739], [7.139, 3.645, 5.931], [7.083, 2.318, 13.513], [6.236, 1.006, 8.805], [11.001, 6.862, 14.07], [5.511, 4.766, 13.369], [1.554, 4.229, 6.869], [5.737, 6.953, 7.846], [9.931, 6.028, 11.465], [3.029, 12.772, 11.773], [4.813, 3.521, 8.908], [4.144, 6.229, 5.578], [11.206, 9.911, 5.666], [9.048, 3.524, 3.754], [1.592, 2.99, 11.422], [1.0, 14.414, 7.782], [3.088, 7.216, 12.828], [5.055, 13.524, 0.63], [4.882, 2.921, 2.856], [1.267, 2.861, 14.373], [4.514, 14.125, 5.512], [14.31, 5.661, 4.995], [8.995, 13.86, 5.903], [5.574, 12.184, 3.168], [4.844, 9.657, 7.539], [10.64, 1.517, 7.045], [0.332, 3.569, 2.923], [6.738, 1.148, 1.68], [12.771, 0.067, 2.858], [12.009, 4.119, 10.822], [7.182, 4.76, 10.22], [14.179, 2.54, 8.304]], "Se": [[5.607, 12.077, 10.98], [1.831, 10.925, 14.393], [3.844, 6.374, 9.662], [1.909, 10.723, 10.589], [2.683, 14.398, 1.234], [13.627, 13.754, 0.505], [13.975, 14.131, 11.637], [10.197, 0.016, 2.475], [1.383, 11.343, 7.271], [13.679, 8.948, 5.351], [11.729, 6.777, 2.823], [0.296, 7.939, 1.978], [5.12, 1.092, 12.273], [13.719, 8.887, 12.815], [8.704, 11.183, 4.338], [10.395, 0.901, 13.137], [10.725, 7.661, 9.554], [7.547, 5.116, 2.37], [7.306, 8.643, 11.193], [8.175, 12.2, 0.524], [11.082, 11.597, 12.962], [12.12, 5.016, 6.243], [3.355, 1.413, 6.956], [2.782, 14.452, 9.885], [1.054, 12.008, 3.44], [8.648, 7.888, 14.324], [8.897, 7.111, 5.557], [12.41, 2.678, 2.542], [14.32, 5.187, 13.981], [12.308, 12.282, 5.434], [10.261, 4.391, 0.057], [3.268, 5.771, 2.199], [8.508, 10.183, 7.79], [9.292, 13.249, 10.038], [12.6, 11.147, 9.321], [0.106, 6.907, 10.148], [5.442, 8.12, 4.263], [13.156, 1.182, 6.244], [5.361, 9.647, 14.382], [1.149, 1.516, 4.273], [11.642, 10.884, 1.777]]}}, "run_times": ["melt and quench on a learned NEP in LAMMPS, and an anneal on PET-MAD-S 1.6, 6 runs (97 to 103 atoms): 1,069 to 1,158 s each on 4 vCPUs (AMD EPYC).", "r²SCAN+rVV10 relaxation in VASP, 6 runs (97 to 103 atoms): 406 to 969 s each on 16 vCPUs (AMD EPYC, Intel Xeon).", "r²SCAN response to a field in VASP, with no result, 2 runs: 145 to 5,416 s each on 16 vCPUs (Intel Xeon).", "r²SCAN+rVV10 elastic constants in VASP, 6 runs (97 to 103 atoms): 554 to 1,429 s each on 16 vCPUs (AMD EPYC, Intel Xeon).", "HSE06 levels in VASP, 4 runs (97 to 103 atoms): 136 to 205 s each on 16 vCPUs (AMD EPYC, Intel Xeon).", "r²SCAN optical spectrum in VASP, 4 runs (97 to 103 atoms): 341 to 523 s each on 16 vCPUs (AMD EPYC, Intel Xeon).", "r²SCAN response to a field in VASP, 2 runs (103 atoms): 1,503 to 2,005 s each on 16 vCPUs (AMD EPYC).", "r²SCAN+rVV10 force constants in VASP, 2 runs (103 atoms): 646 to 710 s each on 16 vCPUs (AMD EPYC)."]}